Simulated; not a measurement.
{"formula": "LiNpRh2", "space_group": "P4/mmm", "property": "plasma frequency and Fermi velocity", "method": {"name": "r²SCAN", "program": "The DFT code and BoltzTraP2 26.3.1", "known_error": "In our tests on 28 metals, its plasma frequencies missed the measured ones by 13% in the median and were mostly too high, most of all in the magnets Fe and FeSn, at 1.7 and 2.6 times the measured."}, "notes": ["BoltzTraP2 interpolated the bands from 13920 irreducible k-points. The sums over the Fermi surface are at 300 K, without spin–orbit coupling. The plasma frequency is Drude's, unscreened. All electrons are taken to have one mean free path λ, which isn't calculated. Correlations that make electrons heavier are left out.", "In reality an actinide's 5f bands are much changed by spin–orbit coupling and by correlation, which are left out, so these figures are only a rough guide wherever those bands reach the Fermi level.", "These are the figures of the magnetic order that is given, and can change much with that order.", "The remaining notes are on the crystal's structure and ground state.", "A partly filled 5f shell has several states in r²SCAN, and a calculation can end in one that is up to 0.1 eV per atom above the lowest, with another gap and another ranking of the magnetic orders. In our tests, r²SCAN's volumes for metals with moments on uranium, plutonium or americium ran from 6% too small to 15% too large.", "The ground state's moments on neptunium are the spins alone, without the orbital moments that spin–orbit coupling brings. The real moments on neptunium, and their order, may be quite different, and in many such metals they vanish.", "DFT can miss strong correlation in the 5f bands of neptunium, so the real states at the Fermi level may be quite different.", "r²SCAN can give a metal moments that are too large, or that the real one lacks, and can choose the wrong order."], "caution": "The crystal's structure or ground state is in some doubt; see the notes after the results.", "structure": {"cell": {"a": 4.189, "c": 3.673}, "sites": [["Li", "1a", 0, 0, 0], ["Np", "1c", 0.5, 0.5, 0], ["Rh", "2e", 0, 0.5, 0.5]], "relaxed_in": "r²SCAN", "starting_structure": "a calculated one from the Open Quantum Materials Database"}, "values": {"plasma_frequency_eV": 3.66, "rms_fermi_velocity_1e5_m_per_s": 3.64, "resistivity_times_mean_free_path_1e-16_ohm_m2": 15.9, "lowest_plasma_frequency_eV": 3.15, "highest_plasma_frequency_eV": 3.89, "resistivity_times_mean_free_path_along_best_axis_1e-16_ohm_m2": 13.8, "resistivity_times_mean_free_path_along_worst_axis_1e-16_ohm_m2": 22.7}, "ground_state": {"method": "r²SCAN", "program": "dft", "energy_above_hull_meV_per_atom": 0, "magnetic_order": "antiferromagnetic"}, "notes_on_the_results": {"notes": ["The plasma frequency is 3.89 eV in the ab plane and 3.15 along c, with a root mean square of 3.66. On their own k-mesh, these sums have 0.62 states per eV and atom at the Fermi level.", "The resistivity times λ is 13.8 × 10⁻¹⁶ Ω m² in the ab plane and 22.7 along c, with a harmonic mean of 15.9.", "The remaining notes are on the crystal's structure and ground state.", "In its magnetic order, a distortion strains the crystal by up to 0.4%, which is averaged out in the structure that is given."]}, "run_times": {"this_property": ["r²SCAN single point with band energies, 75 runs (16 atoms, 864 k-points, spin-polarised): from 2.8 min (bands at 361 k-points) to 14 min (bands at 376 k-points) on 16 vCPUs, summing to 9.4 h.", "BoltzTraP2, band interpolation and Boltzmann transport, 5 runs (16 atoms): from 7 s (16 bands, 70 irreducible k-points) to 57 s (18 bands, 2,533 irreducible k-points) on 4 vCPUs, summing to 1.8 min.", "BoltzTraP2, band interpolation and Boltzmann transport, 2 runs (16 atoms, 18 bands): 3.0 min (6,732 irreducible k-points) and 13 min (13,920 irreducible k-points) on 32 vCPUs.", "Together these used 159 vCPU-hours."]}}